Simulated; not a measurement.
{"formula": "CrV2O5", "space_group": "Cc", "property": "Bader charges", "method": {"name": "r²SCAN+U (U = 1 eV on Cr and 1 eV on V), with Bader's analysis of the density", "program": "our DFT code", "known_error": "In our tests on over 100 crystals, our DFT code's and VASP's mean charges of an element differed by 0.01 e in the median, and by about 0.3 e at most, in perchlorates, where our DFT code's match a calculation with all the electrons."}, "notes": ["Sites are numbered by element in the order of the structure's list, and are given only where an element's atoms differ by 0.05 e or more.", "A Bader charge is not an oxidation state: in a salt it's usually smaller, and in an alloy it also counts how the atoms share the space.", "Our own script averages the atoms' charges, and gives any maximum of the density on a bond between two like atoms of a non-metal or metalloid to those atoms.", "The remaining notes are on the crystal's structure and ground state.", "In our tests on oxides, the gap in r²SCAN with a U missed measured ones by 0.5 eV on average, and was about as often too wide as too narrow.", "r²SCAN+U can choose the wrong magnetic order, or give one to a crystal that really has none.", "With a U, an order of the d orbitals can distort a crystal far more than it really does."], "values": {"mean_charges_e": {"Cr": 1.89, "V": 2.07, "O": -1.21}, "charges_of_unlike_sites_e": {"V1": 2.17, "V2": 1.97, "O1": -1.24, "O2": -1.23, "O3": -1.19, "O4": -1.12, "O5": -1.25}, "mean_basin_volumes_Å3": {"Cr": 7.7, "V": 7.5, "O": 11.7}}, "structure": {"cell": {"a": 10.005, "b": 5.05, "c": 6.926, "beta": 111.8}, "sites": [["Cr", "4a", 0, 0.0058, 0], ["V", "4a", 0.1311, 0.4931, 0.7244], ["V", "4a", 0.3659, 0.0012, 0.7731], ["O", "4a", 0.0001, 0.1999, 0.7453], ["O", "4a", 0.0776, 0.3398, 0.4437], ["O", "4a", 0.1855, 0.1605, 0.1575], ["O", "4a", 0.302, 0.3584, 0.8359], ["O", "4a", 0.4195, 0.1576, 0.5533]], "relaxed_in": "r²SCAN+U (U = 1 eV on Cr and 1 eV on V)", "starting_structure": "a calculated one from the Open Quantum Materials Database"}, "ground_state": {"method": "r²SCAN+U", "program": "our DFT code", "energy_above_hull_meV_per_atom": 0, "magnetic_order": "ferromagnetic"}, "notes_on_the_results": {"notes": ["The remaining notes are on the crystal's structure and ground state.", "The crystal's relaxation began in space group C2/c with 16 atoms in the primitive cell, and didn't keep that symmetry."]}, "run_times": {"this_property": ["Our DFT code, r²SCAN+U single point with Bader charges (16 atoms, 288 k-points, spin-polarised): 58 s on 16 vCPUs (AMD EPYC)."]}}